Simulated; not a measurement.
{"formula": "TiSi2", "space_group": "Fddd", "property": "relaxed structure and ground state", "method": {"name": "SCAN", "program": "VASP 6.6.1", "in_general": "The crystal is relaxed with density functional theory in VASP, a plane-wave PAW code, using SCAN, a meta-GGA functional, with spin. DFT starts from a learned potential's guess (PET-MAD or PET-OMat) where that lies near the starting structure, and from the starting structure too where the guess goes far. A few collinear magnetic orders are tried wherever a moment survives, and the relaxation keeps the starting symmetry unless such an order lowers it. All this is at 0 K, for perfectly ordered crystals, without zero-point energy, spin–orbit coupling, a Hubbard U or long-range dispersion forces. VASP gives the energies, forces and stresses, and our own optimiser moves the atoms and the cell, with the stress corrected for the finite cutoff."}, "structure": {"origin_choice": 2, "cell": {"a": 4.787, "b": 8.232, "c": 8.498}, "sites": [["Ti", "8a", 0.125, 0.125, 0.125], ["Si", "16f", 0.125, 0.4611, 0.125]], "relaxed_in": "SCAN", "starting_structure": "a measured one from the Crystallography Open Database", "before_relaxation": {"space_group": "Fddd", "origin_choice": 2, "cell": {"a": 4.8, "b": 8.268, "c": 8.552}, "sites": [["Ti", "8a", 0.125, 0.125, 0.125], ["Si", "16f", 0.125, 0.4617, 0.125]]}}, "values": {"volume_Å3_per_atom": 13.95, "density_g_per_cm3": 4.13, "formation_energy_eV_per_atom": -0.516, "band_gap_eV": 0.0, "magnetic_order": "none"}, "measured": ["Measured at an unlisted temperature: a = 4.800 Å, b = 8.268 Å and c = 8.552 Å (Materials Research Society Symposia Proceedings 646 N4.3.1, 2001; COD 1532210). The relaxed volume is 1.3% smaller. In the measured cell, the relaxed fractional coordinates put every atom within 0.01 Å of its measured place."], "notes_on_the_results": {"notes": ["Relaxed TiSi₂: space group Fddd, 6 atoms in the primitive cell, 13.95 Å³ per atom, 4.13 g/cm³", "Neighbours: Ti has 10 Si (4 at 2.54, 4 at 2.75 and 2 at 2.77 Å) and 4 Ti at 3.19 Å. Si has 5 Si (2 at 2.52, 1 at 2.70 and 2 at 2.78 Å) and 5 Ti (2 at 2.54, 2 at 2.75 and 1 at 2.77 Å).", "Formation energy: −0.516 eV per atom, from ω-Ti (space group P6/mmm, ferrimagnetic in SCAN, unlike the real metal; SCAN puts this form 27 meV per atom lower than hcp Ti) and Si (space group Fd-3m).", "Magnetism: no moments. No lower state came from starting with parallel spins.", "Band gap (SCAN): none, so it is a metal. The density of states at the Fermi level, averaged over about 0.1 eV, is 0.36 per eV per atom."]}, "run_times": {"this_calculation": ["VASP, SCAN single point, 4 runs (6 atoms): from 55 s (288 k-points, light settings) to 2.1 min (288 k-points, spin-polarised, light settings) on 4 vCPUs (AMD EPYC), summing to 6.0 min.", "The learned potential PET-OMat, finite-difference Hessian to precondition DFT's relaxation, 2 runs (6 atoms): 8 to 10 s each on 4 vCPUs.", "VASP, SCAN relaxation (6 atoms, 240 k-points, 3 steps): 2.8 min on 4 vCPUs (AMD EPYC).", "VASP, SCAN relaxation (6 atoms, 9×9×9 k-mesh, 3 steps): 96 s on 16 vCPUs (Intel Xeon).", "VASP, SCAN single point with band energies (6 atoms, 8×8×8 k-mesh, bands at 223 k-points): 1.8 min on 16 vCPUs (Intel Xeon).", "Together these used 91 vCPU-minutes."]}}